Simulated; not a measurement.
{"material": "amorphous Al₄₈Li₃₅Si₁₇ oxide", "nominal_atomic_percent": {"Al": 21.48, "Li": 15.66, "O": 55.26, "Si": 7.61}, "how_its_cells_were_made": "The learned potential PET-MAD-S 1.6 cooled 6 melts of about 102 atoms (starting temperature 3200 to 4100 K) at 88 to 110 K/ps, with its pressure corrected to DFT's, to 45% of their starting temperature, and then to 300 K in a few ps. VASP, in r²SCAN+rVV10 without spin, then relaxed each glass's atoms and volume at 0 K. Springs kept the hot anions from pairing. So fast a quench leaves more disorder than a real glass has, and the composition may really crystallise or unmix.", "cell": "Number 6 of 6. One cell's values scatter about the glass's.", "atoms_in_the_cell": {"Al": 22, "Li": 16, "O": 57, "Si": 8}, "structure": {"method": "A learned potential's quench, last relaxed in r²SCAN+rVV10 by our DFT code.", "cubic_cell_side_angstrom": 10.576, "positions_angstrom": {"Al": [[2.94, 5.46, 0.72], [9.12, 9.19, 5.5], [6.85, 3.69, 10.19], [6.48, 0.49, 4.66], [1.01, 0.78, 6.76], [10.34, 1.76, 2.77], [0.27, 9.6, 2.07], [3.69, 10.32, 5.74], [0.45, 6.89, 9.7], [7.53, 2.79, 2.8], [5.15, 5.87, 9.31], [0.75, 9.84, 9.51], [2.48, 8.12, 1.26], [4.11, 6.32, 3.53], [8.88, 7.33, 1.59], [3.24, 2.79, 6.41], [1.97, 5.63, 5.58], [1.28, 8.49, 6.88], [7.29, 7.43, 6.62], [6.7, 5.16, 2.48], [10.16, 5.97, 7.12], [0.25, 3.4, 5.44]], "Li": [[9.98, 1.9, 10.32], [2.25, 0.82, 3.67], [4.63, 3.0, 3.24], [8.81, 5.64, 4.45], [10.11, 3.88, 9.02], [4.97, 1.16, 8.3], [0.62, 4.64, 2.69], [7.46, 4.88, 7.41], [8.7, 1.47, 6.17], [8.12, 10.4, 2.68], [4.01, 0.07, 0.2], [6.68, 3.54, 5.25], [8.26, 6.45, 9.34], [5.39, 7.48, 1.18], [6.85, 8.05, 3.59], [4.12, 7.7, 7.1]], "O": [[1.98, 4.15, 1.3], [8.2, 0.08, 4.92], [1.19, 6.75, 6.64], [2.92, 9.01, 6.59], [7.79, 4.35, 3.61], [5.24, 7.55, 9.89], [4.34, 4.94, 10.49], [0.64, 1.96, 1.26], [3.4, 6.66, 1.96], [1.54, 6.03, 3.94], [7.28, 9.23, 9.51], [3.06, 2.12, 2.62], [8.46, 3.01, 9.5], [7.89, 0.78, 7.95], [8.57, 8.99, 7.26], [6.08, 10.03, 3.19], [1.64, 0.48, 8.51], [6.13, 2.45, 9.11], [0.25, 9.86, 6.4], [1.33, 9.52, 0.57], [6.34, 5.81, 6.09], [8.51, 6.44, 7.44], [2.91, 1.78, 0.01], [0.84, 8.33, 8.64], [8.67, 1.63, 2.28], [5.92, 8.18, 7.5], [10.43, 8.05, 4.8], [0.83, 2.77, 9.26], [5.12, 4.98, 3.17], [4.95, 7.84, 3.64], [10.47, 2.04, 6.43], [1.27, 8.2, 2.61], [6.84, 3.71, 1.36], [7.2, 6.77, 1.92], [4.7, 3.69, 6.0], [4.31, 5.79, 7.75], [10.09, 4.93, 5.75], [4.77, 10.08, 9.15], [3.97, 9.19, 1.56], [7.87, 7.92, 5.06], [0.11, 5.53, 8.7], [9.67, 10.37, 9.49], [0.46, 0.25, 3.26], [7.64, 3.07, 6.88], [5.29, 0.36, 5.95], [0.14, 3.12, 3.75], [1.94, 6.83, 0.06], [6.35, 2.1, 3.91], [1.96, 3.9, 5.88], [9.2, 9.0, 2.03], [3.72, 6.04, 5.31], [9.88, 6.38, 2.77], [3.33, 2.42, 8.1], [3.5, 10.03, 4.01], [2.56, 1.19, 5.87], [9.54, 7.07, 0.02], [6.78, 5.21, 9.32]], "Si": [[0.44, 7.19, 3.61], [2.17, 1.99, 9.13], [4.85, 5.28, 6.32], [2.17, 2.52, 1.35], [4.6, 9.33, 3.08], [7.55, 2.32, 8.29], [5.75, 8.84, 9.0], [8.41, 9.93, 8.57]]}}, "density": {"method": "The volume that VASP's r²SCAN+rVV10 gave after the learned potential's quench.", "known_error": "It was 4% from the measured density (root mean square) in 45 oxide glasses and dense films.", "g_per_cm3": 2.58}, "thermal_conductivity": {"method": "Calculated by the harmonic theory of Allen and Feldman, in r²SCAN+rVV10 without spin, by our plane-wave PAW DFT code. That relaxed the cell's atoms again at its volume, to 0.003 eV/Å, and found its force constants by perturbation theory, at 500 eV and Γ. They were interpolated to 4×4×4 wavevectors, with the long-ranged forces of the Born charges. A mode's diffusivity sums its couplings to the others by the heat flux, and we gave that sum's delta function a Gaussian's standard deviation of 1.4 meV, which is four spacings of the lower half of the modes. The modes have Bose–Einstein statistics, and the structure is frozen at every temperature. Anharmonicity, the long free paths of sound waves, any electrons' heat and a film's interfaces are left out.", "known_error": "It usually reads low, and it failed its check on films. For about 55 bulk oxide glasses at room temperature, it gave a median 0.8 of the measured value, and 0.65 to 1.1 for eight in ten. About a quarter of those were measured as diffusivities, which we multiplied by our own heat capacities. For 19 oxide and nitride films the median was 0.8 too, but that range was 0.5 to 1.6, and it predicted the changes between one laboratory's films no better than assuming none. In–Zn and In–Ga–Zn oxides read 0.45 to 0.75, and no oxide of Hf or Zr could be checked. Other temperatures are nearly unchecked, and the cold values can be much lower still, as Si₃N₄'s was at 100 K.", "at_300_k_w_per_m_k": 1.22, "along_x_y_and_z_at_300_k_w_per_m_k": [1.11, 1.4, 1.14], "by_temperature_w_per_m_k": {"100 K": 0.525, "150 K": 0.788, "200 K": 0.98, "250 K": 1.12, "300 K": 1.22, "400 K": 1.35, "500 K": 1.42, "600 K": 1.47}}, "dielectric_response": {"method": "Perturbation theory in r²SCAN+rVV10 by our DFT code, on a shifted 2×2×2 mesh, with the ions' part from the harmonic modes at Γ. One soft mode can dominate that part in a cell.", "known_error": "These weren't themselves checked against measurements. In 356 oxide cells both constants were a median 2% above those of a method in VASP, whose static constant erred by about 25% against measured oxides. That one was 1.6 to 1.8 times too high for five of nine films with much La or Zr, and only 0.4 to 0.6 of the four highest measured constants, those of Nb₂O₅, SrTa₂O₆, LaLuO₃ and a bismuth borate.", "electronic_dielectric_constant": 2.54, "static_dielectric_constant": 8.01, "mean_born_charges_e": {"Al": 2.59, "Li": 1.05, "O": -1.71, "Si": 2.98}}, "run_times": ["r²SCAN+rVV10 relaxation, perturbation theory with a field and Allen–Feldman sums in our DFT code (103 atoms): 341 s on 16 vCPUs (AMD EPYC)."]}